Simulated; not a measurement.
{"formula": "MgZr5Ir6", "space_group": "Immm", "property": "orbital make-up of the electronic states", "method": {"name": "r²SCAN, with Löwdin's projections of the states", "program": "our DFT code", "known_error": "In our tests on 61 crystals, our DFT code and VASP agreed within 0.05 eV on a centre and 1 point on a share nine times in ten, but another choice of orbitals often changes a share by 10 to 60% of itself, and typically moves a centre by 0.1 eV, or by 0.3 for an early metal's d and 0.7 for a metal's p."}, "notes": ["Our DFT code projects the states on free atoms' orbitals, made orthogonal by Löwdin's method, and our own script averages over energy, so counts and shares are approximate.", "A shell's centre is the mean energy of the middle 80% of its filled states, over all its element's atoms, and its marks are the means around their 10% and 90% points. Its count includes its share of the bonds, so a formally empty shell has one too.", "Energies are from the Fermi level, and states are counted down to −12 eV, or −17 for Zr 4d. A shell may have gaps between its marks, so its centre is a mean and needn't be a level. Weight in a distant band can pull a mark far out, and the centre too.", "Densities of states are of both spins, and are converged to about 5%, except beside narrow peaks and in dips. Those at the Fermi level are averaged over about 0.1 eV, so beside a steep edge they take in its tail.", "The rest of the states lies in shells that aren't named, such as most elements' outer s, or in no orbital, as between the atoms. Most metals' empty p shells aren't projected on, so their neighbours' counts and shares take in part of that weight.", "These states are calculated without spin–orbit coupling, which would split Ir 5d."], "values": {"filled_shells": {"Zr 4d": {"electrons_per_atom": 3.0, "centre_eV": -3.38, "lower_mark_eV": -5.5, "upper_mark_eV": -0.6}, "Ir 5d": {"electrons_per_atom": 8.0, "centre_eV": -3.36, "lower_mark_eV": -5.0, "upper_mark_eV": -1.8}}, "states_at_the_fermi_level_per_eV_per_atom": 0.62, "mean_states_per_eV_per_atom_in_ranges_from_the_fermi_level": {"−1.5 to 0 eV": 0.41, "−0.3 to 0 eV": 0.52, "0 to 0.3 eV": 0.65, "0 to 1.5 eV": 0.88}, "shares_at_the_fermi_level_percent": {"Zr 4d": 56, "Ir 5d": 28, "the rest": 16}, "states_at_the_fermi_level_per_eV_per_atom_of_its_element": {"Zr 4d": 0.83, "Ir 5d": 0.35}}, "structure": {"cell": {"a": 4.401, "b": 7.13, "c": 13.203}, "sites": [["Mg", "2a", 0, 0, 0], ["Zr", "2d", 0.5, 0, 0.5], ["Zr", "4i", 0, 0, 0.3372], ["Zr", "4j", 0.5, 0, 0.1634], ["Ir", "4h", 0, 0.2569, 0.5], ["Ir", "8l", 0, 0.2445, 0.1678]], "relaxed_in": "r²SCAN", "starting_structure": "a calculated one from the Alexandria database"}, "ground_state": {"method": "r²SCAN", "program": "our DFT code", "energy_above_hull_meV_per_atom": 72, "magnetic_order": "none"}, "notes_on_the_results": {"notes": ["Within 1.5 eV of the Fermi level the density of states, per eV and atom and averaged over about 0.1 eV, is highest (1.07) at +0.75 eV. Within 1.5 eV of the Fermi level it is lowest (0.32) at −0.65 eV."]}, "run_times": {"this_property": ["Our DFT code, r²SCAN single point with density of states (12 atoms, 9×9×9 k-mesh, 16×16×16 k-mesh for the density of states): 68 s on 16 vCPUs (AMD EPYC)."]}}